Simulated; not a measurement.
{"material": "amorphous SiO₂/largely crystalline HfO₂ with an oxide layer of 75% Ra and 25% Y", "family": "dipole layers between amorphous silica and largely crystalline hafnia", "design": {"dopant": "Ra", "codopant": "Y", "share": 25}, "added_cations_1e14_per_cm2": {"Ra": 5.44, "Y": 1.81}, "method": "Learned potentials made this structure. NEP89 quenched the two films, and PET-MAD relaxed them, and then, with every mass set to 25 u, melted the middle of the stack at 5000 K, held it at 3200 K for 4.5 ps, cooled it to 1400 K in 9 ps and then to 100 K, and relaxed it. r²SCAN at 500 eV (PAW, Γ point, dipole correction) then relaxed it for up to 12 steps, towards 0.12 eV/Å. Atoms tagged 0 stayed where the potentials put them, and those tagged 2 moved as one body. The undoped stacks' and crystalline oxides' values were calculated beforehand in the DFT code, with the same PAW files. A threshold shift is the vacuum step of a blank, which is the same stack with a layer of HfO₂, less this stack's.", "check_against_measurements": "This method missed its check: for six elements, differences between mean shifts were 0.32 V off, where 0.25 was allowed and predicting no change gives 0.44. That supports a large change's direction, and not its size. The other quantities are unchecked. No measured shift was compared for Ra. Measured with Y alone, in other stacks: −0.14 V for 0.1 nm of its oxide, and −0.22 V for 0.7 nm (Zheng et al., IEEE Transactions on Electron Devices, 2022).", "limits": "There is no silicon channel, gate metal or fixed charge, and the layer was put at the interface by hand. The potentials have no explicit long-range electrostatics. PET-MAD's energies favour large dipoles more than r²SCAN's do, so it probably exaggerates differences between layers. The slab's free faces can set its gap. The melt's height is fixed by an assumed volume for each oxide, which the added thickness mostly repeats.", "note": "This is one small glass. Its step scatters from glass to glass by 0.6 to 1.2 V, depending on the layer, so only the mean of many is a prediction. A state's shares are as the DFT code divides it among the atoms, and another division would give other shares.", "zero_of_the_shifts": "The blank only adds HfO₂ to HfO₂, which should shift nothing, yet its vacuum step lies 0.26 ± 0.05 V from that of the stack with no layer, for an unknown cause. So the zero of these shifts is unsure by about that much, and those from the blank were mostly more negative than the measured ones.", "threshold_shift_of_all_cells_V": {"mean": -0.952, "standard_error": 0.089, "cells": 128, "mean_from_the_stack_with_no_layer": -0.687}, "r2SCAN": {"vacuum_step_hafnia_less_silica_eV": -0.483, "slab_gap_eV": 3.815, "highest_filled_state_shares": {"Si": 0.0, "O": 0.95, "Hf": 0.03, "Y": 0.0, "Ra": 0.02}, "lowest_empty_state_shares": {"Si": 0.01, "O": 0.49, "Hf": 0.48, "Y": 0.0, "Ra": 0.02}, "threshold_shift_V": -1.599, "largest_force_left_eV_per_angstrom": 0.107, "dopants": {"Ra": {"effective_coordination_number": 6.91, "oxygen_bond_angstrom": 2.879, "share_of_its_oxygens_on_Si": 0.51, "share_of_its_oxygens_on_Hf": 0.67}, "Y": {"effective_coordination_number": 5.54, "oxygen_bond_angstrom": 2.271, "share_of_its_oxygens_on_Si": 1.0, "share_of_its_oxygens_on_Hf": 0.0}}, "Si_O_Si_bridges": 39, "oxygens_on_one_Si": 18, "O_O_bonds": 0}, "structure_from_the_learned_potentials": {"cell_angstrom": [10.5, 10.5, 30.0], "elements": "Si Si Si O O Si O Si O O O O O Si O Si O Si O O O Si O O Si O O O O O Si Si Si O Si Si O Si O O O O Si O Si O O O O O Si Si O O O Si Si O O O Si O O Si O O O O O O O O Hf O O O Hf O O O O O O O O O O O Hf Hf O O O O Hf O Hf Hf Hf Hf Hf O O O O Hf O Hf O Hf Hf O O O O Hf O O Hf O Hf Hf Hf O O Hf Hf O Hf Hf O O O O Hf O O O O O O O O O O Y O O Ra O Ra O O Ra O Y O O Ra Ra Ra", "tags": "10000010011110101010001000001111110011000001101000111111111011110110100012221221221222211111122111212121121212221121112221122111221221211122122111111111111111111", "positions_angstrom": [[7.857, 4.615, 13.487], [4.351, 6.326, 8.913], [2.448, 8.462, 8.065], [2.838, 4.144, 6.224], [7.627, 9.33, 5.367], [5.653, 1.527, 7.814], [4.953, 0.919, 9.173], [7.677, 0.293, 6.061], [6.146, 0.677, 6.494], [1.741, 10.169, 12.354], [7.235, 0.414, 14.046], [7.756, 5.712, 14.63], [7.307, 3.904, 10.577], [7.079, 5.138, 6.167], [6.987, 9.46, 10.102], [1.261, 4.443, 6.474], [3.932, 6.147, 10.47], [0.442, 7.311, 6.415], [4.002, 9.594, 10.983], [1.574, 8.473, 6.681], [0.241, 3.421, 5.673], [9.214, 2.897, 5.989], [9.828, 4.118, 10.163], [8.537, 1.519, 5.33], [8.112, 7.9, 5.997], [5.745, 7.101, 8.755], [7.882, 7.853, 7.618], [10.353, 6.924, 7.866], [0.211, 1.777, 11.914], [8.689, 9.927, 11.926], [0.117, 7.596, 9.325], [8.516, 9.82, 10.289], [8.525, 4.956, 10.668], [0.463, 6.289, 10.234], [7.291, 6.694, 8.607], [4.309, 4.074, 6.903], [6.884, 8.416, 13.673], [7.077, 9.513, 14.878], [3.362, 9.729, 8.412], [4.557, 2.524, 7.215], [8.149, 4.062, 5.605], [8.451, 0.153, 7.479], [8.473, 1.536, 8.347], [9.536, 8.637, 9.864], [3.648, 0.128, 9.725], [7.405, 5.312, 7.758], [1.463, 8.459, 9.334], [3.285, 7.091, 7.979], [7.002, 2.208, 8.417], [9.685, 7.836, 5.562], [3.472, 4.789, 11.281], [6.263, 3.301, 17.12], [8.133, 6.355, 9.944], [6.355, 4.171, 12.948], [1.284, 2.273, 19.479], [1.724, 1.239, 11.803], [6.116, 3.32, 11.518], [8.899, 0.894, 9.812], [2.447, 1.08, 10.295], [4.376, 4.826, 8.337], [3.178, 9.38, 12.51], [3.336, 5.012, 12.849], [4.635, 3.64, 11.007], [0.769, 4.748, 9.674], [0.984, 4.418, 8.094], [4.319, 10.157, 13.368], [2.579, 2.165, 12.795], [9.368, 2.627, 7.587], [7.713, 3.816, 16.713], [7.318, 6.586, 5.432], [1.026, 5.926, 5.836], [5.529, 4.662, 5.977], [10.46, 9.976, 20.339], [3.788, 6.481, 22.847], [6.275, 1.234, 24.606], [3.788, 9.98, 22.849], [5.608, 2.899, 20.566], [6.317, 6.481, 22.65], [1.07, 6.477, 22.67], [0.029, 4.792, 20.906], [6.274, 4.732, 24.604], [3.475, 1.227, 24.667], [10.035, 7.576, 18.35], [8.715, 8.228, 24.67], [1.029, 4.727, 24.627], [6.275, 8.237, 24.6], [9.044, 2.974, 22.855], [5.988, 3.618, 18.7], [6.021, 10.092, 20.419], [1.114, 5.383, 17.108], [3.55, 1.116, 17.366], [7.447, 6.982, 17.228], [8.675, 5.399, 12.239], [6.317, 9.988, 22.646], [2.326, 6.478, 24.25], [4.572, 1.137, 20.986], [9.448, 6.383, 19.917], [8.572, 5.628, 16.538], [10.162, 1.225, 23.15], [5.281, 0.039, 17.349], [7.568, 9.979, 24.234], [4.994, 4.101, 16.48], [1.071, 9.979, 22.669], [2.12, 5.13, 19.132], [10.369, 6.147, 15.673], [2.326, 2.976, 24.25], [9.813, 5.06, 18.167], [10.159, 4.725, 23.152], [4.961, 6.385, 18.956], [7.567, 6.478, 24.237], [2.326, 9.978, 24.25], [9.044, 9.976, 22.853], [10.308, 8.05, 21.006], [3.664, 3.119, 19.686], [6.319, 2.977, 22.647], [1.708, 3.729, 20.603], [7.834, 5.228, 20.226], [7.803, 7.818, 19.88], [7.567, 2.975, 24.236], [3.475, 8.228, 24.666], [4.906, 4.73, 23.131], [4.043, 4.866, 18.224], [6.314, 6.483, 20.478], [1.072, 2.972, 22.668], [3.79, 2.979, 22.851], [8.406, 8.679, 17.912], [3.02, 1.098, 19.253], [3.035, 6.034, 16.894], [4.905, 8.232, 23.128], [4.907, 1.23, 23.13], [5.22, 8.244, 21.038], [1.031, 8.229, 24.627], [8.713, 4.725, 24.668], [5.686, 9.435, 15.783], [10.16, 8.228, 23.152], [5.104, 4.814, 21.079], [4.406, 9.991, 19.137], [9.424, 10.269, 18.722], [1.031, 1.23, 24.627], [8.717, 1.224, 24.669], [8.74, 3.313, 13.762], [9.045, 6.477, 22.858], [3.474, 4.729, 24.665], [1.79, 10.079, 19.661], [8.359, 9.206, 15.848], [6.166, 9.908, 12.078], [2.044, 4.28, 10.567], [6.444, 1.774, 11.835], [4.587, 6.727, 14.636], [10.029, 1.182, 21.119], [2.672, 7.651, 20.284], [2.896, 7.92, 13.034], [6.776, 9.838, 18.508], [9.059, 2.504, 19.051], [6.951, 1.418, 20.279], [8.667, 1.521, 12.524], [6.224, 1.709, 16.849], [1.41, 3.772, 16.217], [0.973, 4.096, 13.662], [4.47, 2.112, 14.411], [9.727, 7.951, 13.476]]}, "structure_after_r2SCAN": {"cell_angstrom": [10.5, 10.5, 30.0], "elements": "Si Si Si O O Si O Si O O O O O Si O Si O Si O O O Si O O Si O O O O O Si Si Si O Si Si O Si O O O O Si O Si O O O O O Si Si O O O Si Si O O O Si O O Si O O O O O O O O Hf O O O Hf O O O O O O O O O O O Hf Hf O O O O Hf O Hf Hf Hf Hf Hf O O O O Hf O Hf O Hf Hf O O O O Hf O O Hf O Hf Hf Hf O O Hf Hf O Hf Hf O O O O Hf O O O O O O O O O O Y O O Ra O Ra O O Ra O Y O O Ra Ra Ra", "tags": "10000010011110101010001000001111110011000001101000111111111011110110100012221221221222211111122111212121121212221121112221122111221221211122122111111111111111111", "positions_angstrom": [[7.992, 4.742, 13.468], [4.351, 6.326, 8.913], [2.448, 8.462, 8.065], [2.838, 4.144, 6.224], [7.627, 9.33, 5.367], [5.653, 1.527, 7.814], [4.968, 0.904, 9.16], [7.677, 0.293, 6.061], [6.146, 0.677, 6.494], [1.813, 10.251, 12.403], [7.432, 0.47, 14.009], [7.954, 5.833, 14.616], [7.396, 3.908, 10.605], [7.079, 5.138, 6.167], [7.042, 9.514, 10.162], [1.261, 4.443, 6.474], [3.923, 6.183, 10.462], [0.442, 7.311, 6.415], [4.02, 9.626, 11.005], [1.574, 8.473, 6.681], [0.241, 3.421, 5.673], [9.214, 2.897, 5.989], [9.872, 4.123, 10.13], [8.537, 1.519, 5.33], [8.112, 7.9, 5.997], [5.745, 7.101, 8.755], [7.882, 7.853, 7.618], [10.353, 6.924, 7.866], [0.302, 1.842, 11.927], [8.854, 10.004, 11.921], [0.119, 7.594, 9.321], [8.582, 9.849, 10.331], [8.598, 4.98, 10.665], [0.507, 6.296, 10.216], [7.291, 6.694, 8.607], [4.309, 4.074, 6.903], [7.072, 8.48, 13.568], [7.411, 9.521, 14.774], [3.362, 9.729, 8.412], [4.557, 2.524, 7.215], [8.149, 4.062, 5.605], [8.451, 0.153, 7.479], [8.473, 1.536, 8.347], [9.547, 8.636, 9.854], [3.666, 0.12, 9.73], [7.405, 5.312, 7.758], [1.461, 8.468, 9.326], [3.285, 7.091, 7.979], [7.002, 2.208, 8.417], [9.685, 7.836, 5.562], [3.512, 4.814, 11.293], [6.724, 3.504, 16.938], [8.16, 6.356, 9.918], [6.452, 4.356, 12.944], [1.78, 2.525, 19.294], [1.807, 1.295, 11.783], [6.182, 3.42, 11.575], [8.941, 0.92, 9.793], [2.448, 1.07, 10.248], [4.376, 4.826, 8.337], [3.231, 9.421, 12.541], [3.384, 5.062, 12.847], [4.726, 3.735, 10.996], [0.815, 4.749, 9.68], [0.984, 4.418, 8.094], [4.399, 10.117, 13.416], [2.742, 2.212, 12.684], [9.368, 2.627, 7.587], [8.218, 3.97, 16.615], [7.318, 6.586, 5.432], [1.026, 5.926, 5.836], [5.529, 4.662, 5.977], [10.98, 10.234, 20.182], [4.307, 6.745, 22.678], [6.794, 1.499, 24.437], [4.307, 10.245, 22.679], [6.124, 3.159, 20.394], [6.837, 6.746, 22.48], [1.59, 6.741, 22.501], [0.53, 5.034, 20.753], [6.794, 4.997, 24.434], [3.995, 1.491, 24.498], [10.576, 7.785, 18.174], [9.234, 8.493, 24.5], [1.549, 4.992, 24.457], [6.794, 8.502, 24.43], [9.564, 3.238, 22.685], [6.452, 3.836, 18.514], [6.543, 10.356, 20.257], [1.578, 5.614, 16.972], [4.01, 1.273, 17.173], [7.973, 7.142, 17.242], [8.821, 5.468, 12.205], [6.836, 10.252, 22.476], [2.846, 6.742, 24.08], [5.086, 1.403, 20.826], [9.955, 6.608, 19.758], [9.001, 5.806, 16.408], [10.682, 1.49, 22.98], [5.795, 0.218, 17.199], [8.087, 10.243, 24.065], [5.471, 4.331, 16.293], [1.591, 10.243, 22.499], [2.603, 5.369, 18.986], [10.786, 6.248, 15.486], [2.846, 3.241, 24.08], [10.292, 5.276, 18.016], [10.679, 4.99, 22.983], [5.438, 6.596, 18.808], [8.087, 6.743, 24.067], [2.846, 10.242, 24.081], [9.563, 10.241, 22.683], [10.829, 8.307, 20.843], [4.157, 3.365, 19.518], [6.839, 3.241, 22.477], [2.202, 3.959, 20.433], [8.33, 5.469, 20.076], [8.338, 8.073, 19.748], [8.087, 3.24, 24.066], [3.994, 8.492, 24.496], [5.425, 4.995, 22.961], [4.507, 5.1, 18.055], [6.819, 6.74, 20.291], [1.591, 3.237, 22.498], [4.31, 3.244, 22.681], [8.93, 8.894, 17.776], [3.518, 1.342, 19.066], [3.491, 6.304, 16.773], [5.424, 8.496, 22.959], [5.426, 1.495, 22.96], [5.748, 8.502, 20.869], [1.55, 8.494, 24.457], [9.233, 4.99, 24.498], [6.082, 9.438, 15.769], [10.68, 8.493, 22.982], [5.624, 5.066, 20.919], [4.93, 10.261, 18.99], [9.974, 10.481, 18.54], [1.55, 1.494, 24.457], [9.236, 1.489, 24.499], [8.808, 3.393, 13.73], [9.564, 6.742, 22.688], [3.993, 4.994, 24.495], [2.308, 10.34, 19.509], [8.769, 9.276, 15.661], [6.243, 10.015, 12.142], [2.09, 4.287, 10.568], [6.465, 1.875, 11.92], [4.904, 6.802, 14.451], [10.552, 1.442, 20.955], [3.204, 7.914, 20.067], [2.809, 7.987, 13.049], [7.311, 10.089, 18.353], [9.544, 2.744, 18.848], [7.462, 1.676, 20.135], [8.736, 1.609, 12.491], [6.641, 1.918, 16.636], [1.946, 3.979, 16.15], [1.056, 4.066, 13.652], [4.489, 2.251, 14.504], [10.402, 8.139, 13.336]]}, "run_times": ["melt and quench of 2 cells with the learned potential PET-MAD, 64 runs (161 atoms): 4,298 to 8,013 s each on 4 vCPUs (AMD EPYC).", "r²SCAN relaxation, 128 runs (161 atoms): 317 to 2,439 s each on 16 vCPUs (AMD EPYC, Intel Xeon).", "HSE06 single point, 4 runs (161 atoms): 705 to 939 s each on 16 vCPUs (AMD EPYC, Intel Xeon)."]}